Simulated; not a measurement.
{"formula": "C16H15NO2", "space_group": "P-1", "property": "relaxed structure and formation energy", "method": {"name": "r²SCAN+rVV10", "program": "dft", "known_error": "On molecular and organic crystals with hydrogen in our tests, none with a Hubbard U, it put 14 formation energies 0.1 eV per atom below their measured enthalpies, and made volumes 5% too small, on average. Its competing phases and elements may have used any of our builds. Put on one zero, their energies agreed within 0.13 meV per atom in nine of ten, but about one magnetic run in fifty ended in another state."}, "notes": ["The hull is built from a list of measured and predicted phases of these elements, in the same method. Most of those were relaxed by a learned potential and then loosely by DFT, which in a few left the potential's cell as it was.", "The formation energy leaves out zero-point energy, which matters with so much hydrogen.", "The cohesive energy is relative to free atoms, and not to free molecules.", "An organic compound can lie far above the hull and still keep, since its bonds change only over high barriers.", "The groups are judged by their atoms' distances, and leave out bonds to metals.", "A label such as C1 counts that element's sites, in the structure's order.", "The formation energy is relative to graphite, H₂ molecules, O₂ molecules and N₂ molecules.", "Our list of phases has no other structure of this formula, so none was compared.", "In a crystal of molecules, the gap in r²SCAN+rVV10 was typically 35 to 45% narrower than by G₀W₀ in our tests."], "values": {"formation_energy_eV_per_atom": -0.122, "energy_above_hull_meV_per_atom": 187, "cohesive_energy_eV_per_atom": 5.09, "band_gap_eV": 2.4, "gap_is_direct": true, "least_direct_gap_eV": 2.4, "density_g_per_cm3": 1.34, "volume_Å3_per_atom": 9.21, "magnetic_order": "none", "covalent_groups_of_non_metals_per_formula_unit": {"C16H15NO2": 1}, "dimensions_of_bonding": 0, "is_polar": false, "nearest_neighbours_Å": {"C–H": 1.08, "C–O": 1.21, "C–C": 1.34, "C–N": 1.4}, "neighbours": {"C1": "2 H at 1.08 and 1.09 Å (117° apart) and 1 C at 1.34 Å", "C2, C5, C8 and C9": "3 C at 1.34 to 1.51 Å", "C3, C10, C13 and C14": "1 H at 1.08 Å and 2 C at 1.38 to 1.40 Å (C–C–C 117 to 121°)", "C4 and C7": "1 O at 1.21 Å, 1 N at 1.40 to 1.41 Å and 1 C at 1.48 Å", "C6": "1 H at 1.09 Å, 1 C at 1.34 Å and 1 N at 1.42 Å (C–C–N 122°)", "C11, C12, C15 and C16": "2 H at 1.09 to 1.10 Å (107 to 108° apart) and 2 C at 1.50 to 1.53 Å (C–C–C 110 to 111°)", "H1, H2, H3, H4, H5, H6, H7, H8, H9, H10, H11, H12, H13, H14 and H15": "1 C at 1.08 to 1.10 Å", "O1 and O2": "1 C at 1.21 Å", "N": "3 C (1 at 1.40, 1 at 1.41 and 1 at 1.42 Å)"}, "lowest_mixture_of_other_formulas": [{"formula": "C", "share_of_atoms": 0.412}, {"formula": "CH4", "space_group": "I-43m", "share_of_atoms": 0.294, "formation_energy_eV_per_atom": -0.258, "structure_is_from": "the Materials Project"}, {"formula": "NH3·H2O", "space_group": "Pbca", "share_of_atoms": 0.206, "formation_energy_eV_per_atom": -0.675}, {"formula": "H2O", "space_group": "R-3", "share_of_atoms": 0.088, "formation_energy_eV_per_atom": -1.067, "structure_is_from": "the Materials Project"}], "energy_above_that_mixture_meV_per_atom": 187}, "structure": {"cell": {"a": 7.692, "b": 8.187, "c": 10.315, "alpha": 81.22, "beta": 79.98, "gamma": 80.71}, "sites": [["C", "2i", 0.0436, 0.2717, 0.0443], ["C", "2i", 0.0603, 0.5644, 0.329], ["C", "2i", 0.0717, 0.7331, 0.309], ["C", "2i", 0.0862, 0.5244, 0.686], ["C", "2i", 0.1271, 0.7363, 0.9041], ["C", "2i", 0.1249, 0.8244, 0.6628], ["C", "2i", 0.1433, 0.2794, 0.383], ["C", "2i", 0.1785, 0.8395, 0.7767], ["C", "2i", 0.2007, 0.4466, 0.3661], ["C", "2i", 0.232, 0.7815, 0.3244], ["C", "2i", 0.2812, 0.6537, 0.9735], ["C", "2i", 0.304, 0.961, 0.7816], ["C", "2i", 0.3615, 0.4929, 0.3784], ["C", "2i", 0.3752, 0.6635, 0.3563], ["C", "2i", 0.3983, 0.7835, 0.9859], ["C", "2i", 0.4623, 0.873, 0.8496], ["H", "2i", 0.0389, 0.1758, 0.7178], ["H", "2i", 0.0811, 0.3441, 0.9492], ["H", "2i", 0.1506, 0.2049, 0.0961], ["H", "2i", 0.1587, 0.9057, 0.5715], ["H", "2i", 0.2327, 0.5889, 0.0705], ["H", "2i", 0.2447, 0.9131, 0.3122], ["H", "2i", 0.2335, 0.059, 0.841], ["H", "2i", 0.3198, 0.8743, 0.0486], ["H", "2i", 0.3614, 0.5603, 0.9137], ["H", "2i", 0.3487, 0.0206, 0.6816], ["H", "2i", 0.4736, 0.4016, 0.4024], ["H", "2i", 0.4532, 0.0348, 0.1425], ["H", "2i", 0.4571, 0.2172, 0.2124], ["H", "2i", 0.5002, 0.7038, 0.3631], ["H", "2i", 0.5113, 0.7238, 0.0356], ["O", "2i", 0.2235, 0.1446, 0.4195], ["O", "2i", 0.2283, 0.4667, 0.7206], ["N", "2i", 0.0271, 0.6953, 0.6533]], "relaxed_in": "r²SCAN+rVV10", "before_relaxation": {"source": "a measured one from the Crystallography Open Database", "space_group": "P-1", "cell": {"a": 7.848, "b": 8.298, "c": 10.572, "alpha": 79.27, "beta": 81.14, "gamma": 82.08}, "sites": [["C", "2i", 0.0378, 0.2656, 0.0505], ["C", "2i", 0.0606, 0.5599, 0.3302], ["C", "2i", 0.0759, 0.7258, 0.3135], ["C", "2i", 0.0869, 0.5265, 0.684], ["C", "2i", 0.1269, 0.7405, 0.9015], ["C", "2i", 0.1334, 0.823, 0.6632], ["C", "2i", 0.1377, 0.2768, 0.3762], ["C", "2i", 0.1826, 0.8403, 0.7738], ["C", "2i", 0.1969, 0.4418, 0.3625], ["C", "2i", 0.2349, 0.7713, 0.327], ["C", "2i", 0.2748, 0.6581, 0.974], ["C", "2i", 0.3088, 0.9603, 0.7785], ["C", "2i", 0.3563, 0.4861, 0.3739], ["C", "2i", 0.3732, 0.6533, 0.3555], ["C", "2i", 0.3966, 0.7837, 0.9824], ["C", "2i", 0.4595, 0.8732, 0.8492], ["H", "2i", 0.0189, 0.1938, 0.7065], ["H", "2i", 0.0685, 0.3309, 0.9684], ["H", "2i", 0.1259, 0.2046, 0.0981], ["H", "2i", 0.1667, 0.8977, 0.5865], ["H", "2i", 0.2298, 0.6103, 0.0593], ["H", "2i", 0.2494, 0.885, 0.3165], ["H", "2i", 0.2503, 0.0459, 0.8228], ["H", "2i", 0.3362, 0.8617, 0.0335], ["H", "2i", 0.3379, 0.5741, 0.9299], ["H", "2i", 0.3523, 0.0064, 0.6924], ["H", "2i", 0.4508, 0.4052, 0.3937], ["H", "2i", 0.4688, 0.0472, 0.142], ["H", "2i", 0.475, 0.2043, 0.2002], ["H", "2i", 0.4814, 0.6877, 0.3625], ["H", "2i", 0.4937, 0.7276, 0.0222], ["O", "2i", 0.2152, 0.1421, 0.4074], ["O", "2i", 0.2275, 0.4679, 0.7154], ["N", "2i", 0.0316, 0.6953, 0.6554]]}}, "measured": ["Measured at 177 K: a = 7.848 Å, b = 8.298 Å, c = 10.572 Å, α = 79.27°, β = 81.14° and γ = 82.08° (Gandon et al., Chemical communications (Cambridge, England), 2008; COD 7102997). The relaxed volume is 5.7% smaller. In the measured cell, the relaxed fractional coordinates put every atom but H within 0.16 Å of its measured place, and every H within 0.27 Å. A measured place of H is often rough, above all where it was found with X-rays, which hardly see H and put it too near the atom that it is bonded to."], "notes_on_the_results": {"notes": ["DFT reaches this structure both by itself and after a learned potential has taken the relaxation's first steps. No distortion of lower symmetry was looked for, except any that an order of spins or orbitals brings, so the crystal may be unstable against one.", "Its volume ends 6% smaller than in the measured structure from which it began. The calculation leaves out thermal and zero-point expansion.", "The strongest bonds, judged by their lengths, form separate C₁₆H₁₅O₂N groups, and the shortest contact between those is H–H at 2.15 Å. Between atoms other than H it is C–O at 3.07 Å.", "No moments survive from a start with parallel spins.", "The band gap is direct, at the zone-boundary point k = (0, 0, 0.5). The conduction bands are as low at the zone-boundary point k = (0.5, 0, 0), to within 0.01 eV. Here k is in the reciprocal axes of the conventional cell."]}, "run_times": {"relaxation_and_ground_state": ["The learned potential PET-MAD, first guess at the structure, which DFT may not use (68 atoms): 89 s on 4 vCPUs (AMD EPYC).", "r²SCAN+rVV10 single point, 2 runs (68 atoms, 18 k-points, spin-polarised): 22 s each on 16 vCPUs (Intel Xeon).", "r²SCAN+rVV10 relaxation, 5 runs (68 atoms): from 16 s (18 k-points, 2 steps) to 66 s (18 k-points, 16 steps) on 16 vCPUs (Intel Xeon), summing to 2.5 min.", "r²SCAN+rVV10 single point with band energies, 2 runs (68 atoms, 18 k-points): 13 s (bands at 53 k-points) and 39 s (bands at 81 k-points) on 16 vCPUs.", "Together these used 72 vCPU-minutes."]}}